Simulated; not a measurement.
{"material": "amorphous B₃₉H₃₃C₂₈ at 1.824 g/cm³", "family": "covalent amorphous films", "design": {"base": "B", "second": "C", "second_percent": 28, "third": "H", "third_percent": 33, "fourth": null, "fourth_percent": 0, "packing": 80}, "nominal_atomic_percent": {"B": 39.0, "C": 28.0, "H": 33.0}, "method": "Learned potentials (NEPs) cooled 6 melts of about 130 atoms (starting temperature 3100 to 3400 K) at 28 to 120 K/ps, at the design's density. Of several coolings of each, the amorphous one of lowest energy was annealed by the learned potential PET-MAD. The amorphous ones were 6 from NEP89. r²SCAN+rVV10 then relaxed each glass's atoms at 0 K. Springs hindered gas molecules from forming while it was hot, and where there is Si they also hinder any O from bonding to C or H. The density is an input. So fast a quench leaves far more dangling bonds than a real film has, and the composition may really crystallise or unmix. VASP then calculated the cells in r²SCAN+rVV10 at one k-point, without spin. A cell counts as relaxed if no force is over 0.15 eV/Å. A learned potential proposes how the ions follow a strain or a field, and directions in which it slides are pinned. That can leave one cell's modulus a fifth too high. The moduli are Voigt's averages, an upper bound. Neighbours are counted within 0.4 Å of the sum of their covalent radii but not across four-membered rings, and their means are over the atoms other than hydrogen. The mean bond length averages each kind of bond's median, and leaves out bonds to hydrogen. The formation energy is from the elements' crystals and molecules, whose runs had their own cutoff and k-meshes, with no correction. The electrons' responses are plain r²SCAN's. The spectrum is of independent electrons on a finer mesh, with the empty bands raised by HSE06's shift. The index is at 633 nm, from ε∞ in a finite field, with that spectrum's dispersion. A defect's absorption can pull a cell's index below √ε∞.", "check_against_measurements": {"summary": "Against measurements on deposited films, at their measured densities, this method's mean error, and its root-mean-square error in a change, were: Young's modulus 15% high and 31% (9 cases, and 4 with no value); index 31% high and 76% (10 cases, and 7 with no value); dielectric constant κ 4% low and 23% (13 cases, and 1 with no value). Over amorphous materials of all sorts, they were 1% high and 2% for 50 bond lengths, and 1% high and 13% for 53 coordination numbers. The index did no better than predicting no change. No formation energy or thermal conductivity was compared.", "properties": {"Young's modulus": {"bar": "missed, with an error in a change of 31%, against a bar of 22% and 143% for predicting no change", "least_change_taken_as_resolved": "37%"}, "dielectric constant κ": {"bar": "missed, with an error in a change of 23%, against a bar of 15% and 40% for predicting no change", "least_change_taken_as_resolved": "27%"}, "mean bond length": {"bar": "missed, with an error in a change of 2.7% among films, against a bar of 2% and 22% for predicting no change", "least_change_taken_as_resolved": "4%"}, "mean coordination number": {"bar": "missed, with an error in a change of 13% (15% among films), against a bar of 10% and 69% for predicting no change", "least_change_taken_as_resolved": "17%"}}, "failed": {"refractive index": "an error in a change of 76%, against a bar of 3.5% and 18% for predicting no change"}}, "density_g_per_cm3": {"mean": 1.824, "standard_error": 0.0, "cells": 6}, "youngs_modulus_gpa": {"mean": 150.533, "standard_error": 3.597, "cells": 6}, "refractive_index": {"mean": 2.474, "standard_error": 0.088, "cells": 3}, "static_dielectric_constant": {"mean": 9.245, "standard_error": 2.001, "cells": 2}, "mean_coordination": {"mean": 4.497, "standard_error": 0.065, "cells": 6}, "mean_bond_length_angstrom": {"mean": 1.674, "standard_error": 0.006, "cells": 6}, "formation_energy_ev_per_atom": {"mean": 0.143, "standard_error": 0.009, "cells": 6}, "pressure_gpa": {"mean": 2.065, "standard_error": 0.643, "cells": 6}, "reuss_lower_bound_on_youngs_modulus_gpa": 135.643, "neighbours": {"B": {"B": {"number": 3.111, "median_distance_angstrom": 1.785}, "C": {"number": 1.562, "median_distance_angstrom": 1.593}, "H": {"number": 0.222, "median_distance_angstrom": 1.229}}, "C": {"B": {"number": 2.183, "median_distance_angstrom": 1.593}, "C": {"number": 0.813, "median_distance_angstrom": 1.508}, "H": {"number": 0.945, "median_distance_angstrom": 1.094}}, "H": {"B": {"number": 0.264, "median_distance_angstrom": 1.229}, "C": {"number": 0.802, "median_distance_angstrom": 1.094}}}, "notes_on_the_results": {"remarks": ["Cell 1 gave no response to a field. Its ε∞ was very uneven or far too large, as a level in the gap can make it, and is left out.", "Cell 3 gave no ions' response. The learned potential, which proposes the ions' moves, kept sliding into other minima.", "HSE06's highest filled and lowest empty levels at Γ, which may be a defect's, lie 0.93, 1.15, 0.99, 1.09 eV apart in the cells. It puts the six levels on each side of the gap 0.60 eV further apart, on average, than r²SCAN does.", "The cells' own indices are 2.611, 2.498, 2.309.", "These cells' mean spectrum absorbs at the index's wavelength (α is about 90,000 cm⁻¹), so that figure is the real part."]}, "run_times": ["melt and quenches on learned NEPs in LAMMPS, and an anneal on PET-MAD-S 1.6, 6 runs (130 to 131 atoms): 8,494 to 15,419 s each on 4 vCPUs (AMD EPYC).", "r²SCAN+rVV10 relaxation in VASP, 6 runs (130 to 131 atoms): 406 to 1,091 s each on 16 vCPUs (AMD EPYC, Intel Xeon).", "r²SCAN response to a field in VASP, 4 runs (130 to 131 atoms): 639 to 1,154 s each on 16 vCPUs (AMD EPYC, Intel Xeon).", "r²SCAN+rVV10 force constants in VASP, 3 runs (130 to 131 atoms): 525 to 842 s each on 16 vCPUs (AMD EPYC, Intel Xeon).", "r²SCAN+rVV10 elastic constants in VASP, 6 runs (130 to 131 atoms): 574 to 1,433 s each on 16 vCPUs (AMD EPYC, Intel Xeon).", "HSE06 levels in VASP, 4 runs (130 to 131 atoms): 77 to 121 s each on 16 vCPUs (AMD EPYC, Intel Xeon).", "r²SCAN optical spectrum in VASP, 4 runs (130 to 131 atoms): 196 to 479 s each on 16 vCPUs (AMD EPYC).", "r²SCAN+rVV10 force constants in VASP, with no result: 293 s on 16 vCPUs (Intel Xeon)."]}